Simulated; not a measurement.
{"formula": "Rb3Zn2CoF9", "space_group": "P-3m1", "property": "orbital make-up of the electronic states", "method": {"name": "r²SCAN+U (U = 2.3 eV on Co), with Löwdin's projections of the states", "program": "our DFT code", "known_error": "In our tests on eleven compounds of Cr to Ni, VASP's U, which acts on other orbitals than our DFT code's, gave the d states 1 to 9 points more of the valence edge, in one made the lowest empty state another band's, and moved the d states' centre up by up to 0.4 eV and the anion's p down by up to 0.6 in the five where those were compared, while another choice of orbitals often changes a share by 10 to 60% of itself."}, "notes": ["Our DFT code projects the states on free atoms' orbitals, made orthogonal by Löwdin's method, and our own script averages over energy, so counts and shares are approximate.", "A shell's centre is the mean energy of the middle 80% of its filled states, over all its element's atoms, and its marks are the means around their 10% and 90% points. Its count includes its share of the bonds, so a formally empty shell has one too.", "What a shell has below the lowest energy that is counted, as in the 2s bands of N, O and F, is left out, so its count can be short.", "In our tests against measurement (in arXiv:1505.05245 and arXiv:2007.11150), r²SCAN put the d states of Zn and Cd 1.6 to 3.2 eV too high.", "Energies are from the valence-band top, and states are counted down to −12 eV, or −17 for Rb 4p and Zn 3d. A shell may have gaps between its marks, so its centre is a mean and needn't be a level. Weight in a distant band can pull a mark far out, and the centre too.", "The U lowers the filled states of the shell that it acts on and raises the empty ones, so these figures depend on its size.", "The shares of the highest filled and the lowest empty state are means over any states that are degenerate with them. Those within 0.3 eV can differ, since a flatter band nearby can outweigh that state.", "The rest of the states lies in shells that aren't named, such as most elements' outer s, or in no orbital, as between the atoms. Most metals' empty p shells aren't projected on, so their neighbours' counts and shares take in part of that weight.", "These states are calculated without spin–orbit coupling, which would split Rb 4p.", "The remaining notes are on the crystal's structure and ground state.", "In our tests on five chlorides and bromides, the gap in r²SCAN with a U was up to 1.5 eV too narrow. We have tested no fluoride, whose gap may be several eV too narrow.", "r²SCAN+U can choose the wrong magnetic order, or give one to a crystal that really has none."], "caution": "The crystal's structure or ground state is in some doubt; see the notes after the results.", "structure": {"cell": {"a": 5.818, "c": 7.121}, "sites": [["Rb", "1a", 0, 0, 0], ["Rb", "2d", "1/3", "2/3", 0.3335], ["Zn", "2d", "1/3", "2/3", 0.8338], ["Co", "1b", 0, 0, 0.5], ["F", "3e", 0.5, 0, 0], ["F", "6i", 0.1675, 0.8325, 0.6669]], "relaxed_in": "r²SCAN+U (U = 2.3 eV on Co)", "starting_structure": "a calculated one from the Alexandria database"}, "values": {"filled_shells": {"Rb 4p": {"electrons_per_atom": 6.0, "centre_eV": -8.38, "lower_mark_eV": -8.6, "upper_mark_eV": -7.6}, "Zn 3d": {"electrons_per_atom": 10.0, "centre_eV": -4.1, "lower_mark_eV": -5.5, "upper_mark_eV": -2.2}, "Co 3d": {"electrons_per_atom": 7.1, "centre_eV": -2.08, "lower_mark_eV": -5.0, "upper_mark_eV": 0.0}, "F 2p": {"electrons_per_atom": 5.8, "centre_eV": -3.22, "lower_mark_eV": -5.4, "upper_mark_eV": -2.0}}, "shares_within_0.3_eV_of_the_valence_band_top_percent": {"Co 3d": 84, "F 2p": 15, "the rest": 1}, "shares_within_0.3_eV_of_the_conduction_band_bottom_percent": {"Co 3d": 96, "F 2p": 3, "the rest": 1}, "shares_of_the_highest_filled_state_percent": {"Co 3d": 83, "F 2p": 16}, "shares_of_the_lowest_empty_state_percent": {"Co 3d": 96, "F 2p": 3, "the rest": 1}}, "ground_state": {"method": "r²SCAN+U", "program": "our DFT code", "energy_above_hull_meV_per_atom": 1, "magnetic_order": "antiferromagnetic"}, "notes_on_the_results": {"notes": ["The highest energy at which Rb 4p holds most of the states is −8.07 eV, and the next band begins 1.60 eV above that.", "The remaining notes are on the crystal's structure and ground state.", "The electrons with a U may settle in several states, and this is the lowest that a search found in this cell."]}, "run_times": {"this_property": ["Our DFT code, r²SCAN+U single point with density of states (30 atoms, 5×5×5 k-mesh, 11×11×11 k-mesh for the density of states, spin-polarised): 7.3 min on 16 vCPUs (Intel Xeon)."]}}